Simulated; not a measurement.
{"property": "XPS core-level shifts at a defect", "host": "zinc-blende ZnSe", "formula": "ZnSe", "space_group": "F-43m", "defect": "Sn on a site of Zn", "symbol": "Sn_Zn(+2)", "charge": 2, "series": ["Core-level shifts of Sn in zinc-blende ZnSe", "Core-level shifts of the host's atoms around a guest on a site of Zn in zinc-blende ZnSe"], "method": "Every value is calculated by DFT, and not measured, in the plane-wave PAW program VASP 6.6.1. The cell has 216 sites, on a lattice from r²SCAN in our DFT code, with one mean-value k-point, a cutoff of 320 eV, a finer grid for the density than usual and the PAW files Se_GW, Sn_d and Zn. The start is the lowest state of this charge in an earlier search of many sites, shapes and spins, in r²SCAN and HSE06. Its relaxation is in the meta-GGA r²SCAN, as a closed shell. That state's bonds, charges and core levels are used to choose at most three atoms, within 5.5 Å of the defect. On that structure, r²SCAN, the screened hybrid HSE06 and the GGA PBEsol give each one's binding energy as the difference of two total energies (ΔSCF), without and with a whole core hole. Its electron leaves the cell, the valence electrons relax, and the atoms and the other core electrons are held. The hole has no spin, and there is no spin–orbit coupling. Such an energy holds a constant of the PAW file, so only its shift is given, from a reference in the same supercell. Our own code aligns each cell with the perfect one by its far atoms' core levels, and takes out the potential of a charged defect's images, as Kumagai and Oba's point charges (Phys. Rev. B 89, 195205) in the crystal's calculated static permittivity. Bader charges are from critic2, with the smooth valence density summed in the whole density's basins, so they can differ from all-electron ones. The warm-ups start from neutral atoms' density, which in a charged cell draws a harmless warning from VASP's mixer (BRMIX).", "definitions": "A positive shift is to a higher binding energy. It's that between two peaks of one sample, with one Fermi level, in the limit of few defects. A defect that moves the Fermi level also moves all the peaks together, which isn't counted. A charged defect's own potential is counted, with no screening by free carriers or by a nearby defect of the other sign. The initial-state part is from the Kohn–Sham core level in the ground state, and the screening part is the rest, which is negative where the electrons screen the hole better than at the reference. The final state is the one that an SCF with a closed shell reached, and there are no satellites, widths or intensities. Few atoms lie beside a dilute defect, so a shift doesn't show that its peak could be seen. A small v is a vacancy.", "lab_check": "This method missed its lab check, whose mark was a mean miss of 25%. On 36 shifts of a host's atom with one or two known bonds changed, r²SCAN's mean miss was 0.63 eV, or 56% of the measured shifts' mean size (59% in HSE06 and 52% in PBEsol). Of the 34 that were measured at 0.3 eV or more, it gave 33 the right sign and 1 almost no shift, but it gave the smaller shift of Si–H in silicon the wrong sign. All are lines of O, C, Si, Ge or As, so no metal's line was checked, and none was measured at a lone defect in a bulk crystal. They are of the same bond at a surface, at an interface or in a film, where its strain, screening and charge differ. Our shift was too large in 13 of the 14 where our defect was charged (mostly O–H), and too small in 15 of the 22 where it was neutral. On 6 shifts between two forms of a guest, mostly in heavily doped or implanted samples, r²SCAN's mean miss was 2.55 eV (89%), with every sign right. Most of that miss is from two shifts in SiO₂ between forms of opposite charge, which it made about 2.5 times too large.", "known_error": "In our tests in r²SCAN, a cell about twice as large moved 35 shifts at 16 charged defects by a mean 0.02 eV (1.5% of their mean size) and at most 0.08, and 12 shifts at 6 neutral ones by a mean 0.04 eV (6%) and at most 0.15, at a deep defect in silicon. A cutoff of 600 eV with harder PAW files for the light elements moved 20 shifts by a mean 0.01 eV (0.7%). Like atoms' core levels in the perfect cells differ by up to 0.04 eV, and mostly by under 0.01, so a shift of under 0.1 eV means little. Searching 47 defects again, with three times the random moves, found a state that was over 0.1 eV lower at 5 of their 154 stable charges (3%), all in oxides.", "lines": [{"line": "Sn 3d", "atom": "Sn1", "which": "the defect's own Sn", "neighbours_in_r²SCAN": "4 Se at 2.56 Å", "Bader_charge_in_r²SCAN_e": 1.25, "against": "the line of Sn_Zn(0) in the same crystal", "note": "With the hole the lowest empty level lies only 0.14 eV in r²SCAN and 0.06 eV in PBEsol above the highest filled one, at this k-point, and the far atoms feel only part of the charge that they do of a hole in the perfect crystal (67% in PBEsol). So some charge may have fallen towards that hole, or another final state may lie close by, and this shift is less sure.", "shift_eV": {"r²SCAN": 2.2, "HSE06": 2.19, "PBEsol": 1.98}, "agreement_between_methods": "The three methods agree on the sign. They span 0.22 eV, or 10% of their mean size.", "parts_in_r²SCAN_eV": {"initial_state": 2.37, "screening": -0.17}, "alignment_and_images_included_in_r²SCAN_eV": 0.49, "reference_sites_in_r²SCAN": [{"neighbours": "4 Se at 2.81 to 2.82 Å", "Bader_charge_e": 0.92}]}, {"line": "Se 3d", "atom": "Se5", "which": "the Se whose bonds the defect changes most, or one of several such, which is on or near a site of its own, 2.6 Å from the nearest part of the defect", "neighbours_in_r²SCAN": "3 Zn at 2.55 Å and 1 Sn at 2.56 Å", "Bader_charge_in_r²SCAN_e": -0.72, "against": "the line of Se in the perfect crystal", "shift_eV": {"r²SCAN": 1.26, "HSE06": 1.33, "PBEsol": 1.14}, "agreement_between_methods": "The three methods agree on the sign. They span 0.19 eV, or 15% of their mean size.", "parts_in_r²SCAN_eV": {"initial_state": 1.44, "screening": -0.18}, "alignment_and_images_included_in_r²SCAN_eV": 0.53, "reference_sites_in_r²SCAN": [{"neighbours": "4 Zn at 2.45 Å", "Bader_charge_e": -0.8}]}, {"line": "Zn 2p", "atom": "Zn7", "which": "of the Zn at and around the defect, the one with the largest initial-state shift, which is on or near a site of its own, 4.1 Å from the nearest part of the defect", "neighbours_in_r²SCAN": "4 Se at 2.42 to 2.55 Å", "Bader_charge_in_r²SCAN_e": 0.8, "against": "the line of Zn in the perfect crystal", "shift_eV": {"r²SCAN": 0.74, "HSE06": 0.76, "PBEsol": 0.69}, "agreement_between_methods": "The three methods agree on the sign. They span 0.07 eV, or 10% of their mean size.", "parts_in_r²SCAN_eV": {"initial_state": 0.76, "screening": -0.02}, "alignment_and_images_included_in_r²SCAN_eV": 0.52, "reference_sites_in_r²SCAN": [{"neighbours": "4 Se at 2.45 Å", "Bader_charge_e": 0.8}]}], "structure_in_r²SCAN": {"shape": "One Sn lies on a 4-fold site of Zn, with 4 Se at 2.56 Å.", "largest_force_eV_per_Å": 0.01, "triplet_above_the_closed_shell_at_this_structure_and_k_point_eV": 1.64, "nearest_and_most_shifted_atoms": {"columns": "atom, x, y and z (Å from the defect's middle), Bader charge (e), and initial-state shift (eV; Se 3d, Sn 3d and Zn 2p) from its own site in the perfect crystal, or for one of the defect's own atoms from its reference", "rows": ["Sn1 0.000 0.000 0.000 +1.25 +2.37", "Se2 -1.474 1.479 -1.481 -0.72 +1.43", "Se3 1.482 1.478 1.475 -0.72 +1.43", "Se4 1.479 -1.475 -1.481 -0.72 +1.43", "Se5 -1.479 -1.480 1.477 -0.72 +1.44", "Zn6 -2.906 2.909 0.071 +0.80 +0.76", "Zn7 -2.910 0.074 2.907 +0.80 +0.76", "Zn8 -0.073 2.911 2.907 +0.80 +0.76", "Zn9 2.909 -2.910 0.070 +0.80 +0.76", "Zn10 2.911 2.909 -0.077 +0.80 +0.76", "Zn11 0.076 -2.912 2.908 +0.80 +0.76", "Zn12 -2.908 -2.913 -0.078 +0.80 +0.76", "Zn13 -2.908 -0.078 -2.914 +0.80 +0.76", "Zn14 -0.073 -2.909 -2.912 +0.80 +0.76", "Zn15 2.915 -0.077 2.908 +0.80 +0.76", "Zn16 0.079 2.910 -2.913 +0.80 +0.76"]}, "references": {"Sn_Zn(0)": "One Sn lies on a 4-fold site of Zn, with 4 Se at 2.81 to 2.82 Å."}, "primitive_cell_Å": ["2.8333 -2.8333 0.0000", "-2.8333 0.0000 -2.8333", "2.8333 2.8333 0.0000"], "supercell_matrix": [[-3, 0, 3], [-3, 0, -3], [-3, -6, -3]], "nearest_image_Å": 17}, "run_times": ["r²SCAN relaxation in VASP, with core levels and a triplet's single point, 2 runs (216 atoms): 2,014 to 2,337 s each on 16 vCPUs (Intel Xeon).", "r²SCAN relaxation of the perfect cell in VASP, with core levels (216 atoms): 1,270 s on 16 vCPUs (AMD EPYC).", "r²SCAN single point in VASP, and its Bader charges in critic2, 3 runs (216 atoms): 962 to 1,238 s each on 16 vCPUs (AMD EPYC, Intel Xeon).", "r²SCAN single points without a core hole and with each, in VASP, from a semilocal warm-up, 4 runs (216 atoms): 1,303 to 2,594 s each on 16 vCPUs (Intel Xeon).", "HSE06 single point without a core hole, in VASP, from a semilocal warm-up, 3 runs (216 atoms): 5,458 to 7,263 s each on 16 vCPUs (AMD EPYC, Intel Xeon).", "HSE06 single point with a core hole, in VASP, from a semilocal warm-up, 6 runs (216 atoms): 4,573 to 6,619 s each on 16 vCPUs (AMD EPYC, Intel Xeon).", "PBEsol single points without a core hole and with each, in VASP, from a semilocal warm-up, 4 runs (216 atoms): 960 to 1,608 s each on 16 vCPUs (AMD EPYC, Intel Xeon).", "PBEsol single point without a core hole, in VASP, from a semilocal warm-up (216 atoms): 450 s on 16 vCPUs (AMD EPYC)."]}